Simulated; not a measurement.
{"formula": "SrGa2Si2O8", "space_group": "P2_1/c", "property": "point defect", "of": {"defect": "N on O's site", "site": ["O", "4e", 0.2747, 0.6441, 0.0067]}, "method": {"name": "r²SCAN supercell at one k-point, searched from several starting structures in PBEsol, corrected for its size, and set against HSE06's band edges", "program": "VASP 6.6.1, with our DFT code for the band edges and the permittivity, and pydefect 0.10.1 for the correction", "known_error": "Twenty-four acceptors' levels were 0.26 eV from measured ones on average, and mostly too deep; formation energies were 0.5 eV off for Schottky and Frenkel pairs, nearly all in halides, and a like calculation of neutral oxygen vacancies was 0.8 eV off."}, "notes": ["The remaining notes are on the crystal's structure and ground state.", "The gap in r²SCAN is typically 20 to 30% too narrow, by our tests."], "caution": "Some of these results are doubtful; see the notes after them.", "values": {"host_band_gap_eV": 5.97, "stable_charges": [2, 1, 0, -1], "transition_levels": [{"charges": "+2/+1", "above_valence_band_eV": 0.58, "below_conduction_band_eV": 5.38}, {"charges": "+1/0", "above_valence_band_eV": 0.72, "below_conduction_band_eV": 5.25}, {"charges": "0/-1", "above_valence_band_eV": 3.09, "below_conduction_band_eV": 2.87}], "formation_energy_with_fermi_level_at_valence_band_top_eV": {"+2": 1.26, "+1": 1.84, "0": 2.56, "-1": 5.65}, "formation_energy_with_fermi_level_in_mid_gap_eV": 2.56, "growth_for_these_energies": {"favours_the_defect": "most", "chemical_potentials_from_elements_at_0_K_eV": {"N": -1.03, "O": -3.41}, "in_equilibrium_with": ["N₂ gas at 1000 K and 1 bar", "solid SiO₂ from the Materials Project", "solid SrSiO₃ from the Materials Project", "solid GaN from the Materials Project"]}, "unpaired_electrons": {"+2": 1, "+1": 0, "0": 1, "-1": 0}, "capture_of_a_carrier": {"charge_before": -1, "captures": "hole", "zero_phonon_line_eV": 3.09, "relaxation_energy_eV": 1.48, "mean_phonon_energy_meV": 62, "huang_rhys_factor": null, "classical_barrier_to_nonradiative_capture_eV": 0.44, "emission_peak_if_radiative_eV": 1.62, "emission_width_at_300_K_eV": 0.78}}, "structure": {"cell": {"a": 8.406, "b": 9.512, "c": 9.01, "beta": 90.72}, "sites": [["Sr", "4e", 0.2484, 0.0865, 0.1113], ["Ga", "4e", 0.0731, 0.6902, 0.0534], ["Ga", "4e", 0.4305, 0.0747, 0.7282], ["Si", "4e", 0.0595, 0.0817, 0.7435], ["Si", "4e", 0.4463, 0.7008, 0.062], ["O", "4e", 0.0115, 0.0689, 0.3098], ["O", "4e", 0.0593, 0.6285, 0.6232], ["O", "4e", 0.0635, 0.1932, 0.6074], ["O", "4e", 0.2365, 0.0741, 0.8197], ["O", "4e", 0.2747, 0.6441, 0.0067], ["O", "4e", 0.4261, 0.1965, 0.5727], ["O", "4e", 0.4382, 0.6363, 0.6193], ["O", "4e", 0.4842, 0.0985, 0.3058]], "relaxed_in": "r²SCAN", "starting_structure": "a calculated one from the Materials Project"}, "ground_state": {"method": "r²SCAN", "program": "our DFT code", "energy_above_hull_meV_per_atom": 0, "magnetic_order": "none"}, "notes_on_the_results": {"notes": ["Charges from +3 to −1 were calculated, in a supercell of 104 atoms whose images lie 12.2 Å apart. There, at one mean-value k-point, away from Γ, VASP relaxed 17 defect structures with PBEsol, and then, with r²SCAN, the best at each charge that the defect held. A relaxation stops, often at its first step in the second functional, once it is predicted to gain under 4 meV more in the first or 8 meV in the second, and that gain is counted. One that runs out of steps may have up to 50 meV left. The size correction (after Kumagai and Oba) uses a static permittivity of 6.5 to 7.1 by axis. Of three sites it is on the one that is lowest at a charge of −1, by 0.28 and 0.47 eV in PBEsol. Its other charges were started only there, and on another site its levels may differ. Of the eight sites that O has, only three were calculated.", "Aligned by the mean electrostatic potential, HSE06's valence-band top lies 0.85 eV below r²SCAN's, and its conduction-band bottom 0.36 eV above r²SCAN's, whose gap is 4.76 eV with the supercell's settings. Unless it is said below, a deep level stays put while those edges move, so its depth changes by that edge's shift.", "At a charge of −1, it has 1 Si at 1.67 Å and 2 Ga at 1.83 to 2.13 Å, where O had 1 Si at 1.61 Å and 1 Ga at 1.80 Å, and lies 0.6 Å off the site. At a charge of 0, with one unpaired electron and 82% of the atoms' spin on one N, it has 1 Si at 1.71 Å and 1 Ga at 1.87 Å, where O had 1 Si at 1.61 Å and 1 Ga at 1.80 Å. At a charge of +1, it has 1 O at 1.67 Å, 1 Si at 1.70 Å and 1 Ga at 1.91 Å, where O had 1 Si at 1.61 Å and 1 Ga at 1.80 Å, and one O atom has moved 1.1 Å towards the defect's site. At a charge of +2, with one unpaired electron and 89% of the atoms' spin on one N and one O, it has 1 O at 1.43 Å, 1 Si at 1.74 Å and 1 Ga at 2.00 Å, where O had 1 Si at 1.61 Å and 1 Ga at 1.80 Å, and one O atom has moved 1.2 Å towards the defect's site.", "At a charge of −1 the defect can capture a hole from the valence-band top, which frees 3.09 eV. The atoms then move, by 6.0 amu^½ Å in mass-weighted distance, and give 1.48 eV to phonons, so the emission peaks at 1.62 eV. Of that relaxation, 0.39 eV is the correction for the cell's size, mostly for the ions' polarisation beyond it. The motion and its forces are only those within the cell. By the forces that set off that motion, the phonons' mean energy is 62 meV, and so the Huang–Rhys factor is 24. That makes the band 0.71 eV wide at half its height in the cold, and 0.78 eV at 300 K. The two states' parabolas cross 0.44 eV up, which is the classical barrier to capture without light. Any error in HSE06's gap passes into these energies. Stiff modes rule the phonons' mean energy, and far softer ones the atoms' motion, so that Huang–Rhys factor can't be trusted. The hole is taken from its band's edge, though by this method it first traps itself in this crystal, by 0.92 eV, which would lower the zero-phonon line by as much. In our tests in GaN, this method's emission peaks were 0.15 to 0.9 eV too low.", "These numbers aren't settled, and are only for information. With the Fermi level at the valence-band top, the formation energy came out at 3.32 eV at a charge of +3.", "N₂ and O₂ are taken as no richer than at 1000 K and 1 bar, and all else is at 0 K. With the Fermi level less than 0.32 eV below the conduction-band bottom its energy is below zero, so it would form until it had pushed the Fermi level back.", "The level (+2/+1) lies inside r²SCAN's own valence band, and would leave the gap if it moved with that edge to HSE06's. The level (+1/0) lies inside r²SCAN's own valence band, and would leave the gap if it moved with that edge to HSE06's. By this method, the last hole at a charge of +2 and +1 is bound hardly more deeply, if at all, than one that traps itself in the perfect crystal, which gains 0.92 eV with its self-interaction avoided. So it may belong or pass to the host, and those charges may not be stable. The charge +1 is stable by only 0.07 eV, which is within this method's error, so it may not be stable at all. Only the nearest neighbours are listed, so longer bonds may be left out. HSE06 often makes so wide a gap too narrow, by a few tenths of an eV or, in the widest, by over 2 eV, so levels may lie further from one edge or both than is given, and one just inside the true gap may be missed. The edges' error also passes into the formation energies of charged states, and of those with a shallow or localised carrier.", "The remaining notes are on the crystal's structure and ground state.", "Learned potentials relaxed some other structures of this formula and put them higher, and DFT didn't calculate them, so one may still be lower."]}, "run_times": {"this_property": ["Our DFT code, r²SCAN single point (52 atoms, 16 k-points): 17 s on 16 vCPUs (Intel Xeon).", "Our DFT code, HSE06 single point (52 atoms, 8 k-points): 2.5 min on 32 vCPUs (Intel Xeon).", "Our DFT code, r²SCAN single point with band energies (52 atoms, 36 k-points, bands at 4 k-points): 33 s on 16 vCPUs (Intel Xeon).", "Our DFT code, r²SCAN DFPT Γ-point phonons, permittivity and Born charges with their ground state (52 atoms, 16 k-points, further k-points of its own for the field's response): 5.0 min on 16 vCPUs (Intel Xeon).", "pydefect, finite-size charge corrections, 19 runs: 2 to 3 s each on 4 vCPUs (AMD EPYC), summing to 45 s.", "Its runs, timed or not, include those on the perfect crystal, and any on an element, but not those behind its hull of competing phases."]}}